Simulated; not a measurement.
{"formula": "La2YSi2", "space_group": "P4/mbm", "property": "electric field gradients and quadrupole couplings", "method": {"name": "r²SCAN", "program": "dft", "known_error": "In our tests on 74 crystals, none a known magnet or with a U, 83 quadrupole couplings lay typically 10% from the measured ones, but small ones can be far off, and in four salts with nearly degenerate d orbitals Fe's Mössbauer splittings were mostly 1.6 to 3 times too large."}, "notes": ["The gradients are for atoms at rest. Vzz is the tensor's principal value of largest size. A coupling is the size of eQVzz/h, for the isotope's tabulated quadrupole moment Q (Stone, IAEA, INDC(NDS)-0833, 2021).", "The gradients are those of the magnetic state, whose order, uneven filling of the orbitals or slight distortion can give a site a gradient or an asymmetry that the structure's symmetry forbids. Where it makes a site's atoms differ, the largest is given. An NQR line leaves out the hyperfine field of that order, which would split it.", "The remaining notes are on the crystal's structure and ground state.", "r²SCAN can give a metal moments that are too large, or that the real one lacks, and can choose the wrong order."], "caution": "Some of these results are doubtful; see the notes after them.", "structure": {"cell": {"a": 8.099, "c": 4.211}, "sites": [["La", "4g", 0.1391, 0.6391, 0], ["Y", "2b", 0, 0, 0.5], ["Si", "4h", 0.3337, 0.8337, 0.5]], "relaxed_in": "r²SCAN", "starting_structure": "a calculated one from the Alexandria database"}, "values": {"sites": {"La": {"Vzz_1e21_V_per_m2": -16.1, "asymmetry": 0.85, "Vzz_axis": "along c", "isotope": "139La", "quadrupole_coupling_size_MHz": 80.4, "highest_NQR_line_MHz": 15.9}, "Y": {"Vzz_1e21_V_per_m2": 11.9, "asymmetry": 0.0}, "Si": {"Vzz_1e21_V_per_m2": 1.32, "asymmetry": 0.87}}}, "ground_state": {"method": "r²SCAN", "program": "dft", "energy_above_hull_meV_per_atom": 42, "magnetic_order": "ferromagnetic", "kind_of_order_is_decided_in_this_method": false}, "notes_on_the_results": {"notes": ["At Y and Si, a coarser mesh of k-points may change the gradient by up to a quarter, or by 0.04 × 10²¹ V/m² where it is small.", "Where the asymmetry is near 1, Vzz's sign and axis say little.", "The remaining notes are on the crystal's structure and ground state.", "The crystal lies 42 meV per atom above another structure of this formula, one built by analogy with a form of La₂GdSi₂, in space group P4/mbm too but with its atoms arranged differently.", "The magnetic order is undecided, since the lowest states are too close to rank with confidence."]}, "run_times": {"this_property": ["r²SCAN single point with electric field gradients, 2 runs (10 atoms, spin-polarised): 21 s (640 k-points) and 36 s (1,372 k-points) on 16 vCPUs (AMD EPYC)."]}}